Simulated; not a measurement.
{"formula": "BiGaTe", "space_group": "Cm", "property": "doping limits", "method": {"name": "r²SCAN+rVV10 supercells of the charged native defects, at one k-point, corrected for their size, and set against HSE06's band edges", "program": "VASP 6.6.1, with our DFT code for the band edges and the permittivity, and pydefect 0.10.1 for the correction", "known_error": "Where two crystals' limits differed by 0.75 eV or more, the one with the lower value had reached the higher measured carrier density in 26 of 26 p-type pairs, mostly against three oxides, and 36 of 47 n-type ones, and in wide gaps the limits can be too hopeful by 0.7 eV or more."}, "notes": ["A limit is the Fermi level at which the first of these native defects costs nothing, and says nothing of whether a dopant dissolves or is shallow.", "The remaining notes are on the crystal's structure and ground state.", "The ground state's two gaps alone don't show whether spin–orbit coupling has inverted the bands.", "Without spin–orbit coupling, the gap in r²SCAN+rVV10 of a compound of Pb, Bi or Po can be far wider than the real one, as it is in PbTe and Bi₂Te₃.", "With spin–orbit coupling a gap in r²SCAN+rVV10 is usually too narrow, unless the bands are inverted, so it needn't be nearer the real one than the gap without."], "caution": "Some of these results are doubtful; see the notes after them.", "structure": {"cell": {"a": 16.307, "b": 4.151, "c": 6.856, "beta": 115.49}, "sites": [["Bi", "2a", 0, 0, 0], ["Bi", "2a", 0.4931, 0, 0.678], ["Ga", "2a", 0.1836, 0, 0.2512], ["Ga", "2a", 0.674, 0, 0.7872], ["Te", "2a", 0.2502, 0, 0.6809], ["Te", "2a", 0.7798, 0, 0.2101]], "relaxed_in": "r²SCAN+rVV10", "starting_structure": "a calculated one from the Alexandria database"}, "values": {"host_band_gap_eV": 1.5, "p_type_limit_above_valence_band_eV": -0.05, "n_type_limit_below_conduction_band_eV": null, "growth_for_these_limits": "the best for each doping"}, "ground_state": {"method": "r²SCAN+rVV10", "program": "our DFT code", "energy_above_hull_meV_per_atom": 52, "magnetic_order": "none"}, "notes_on_the_results": {"notes": ["The limits are from vacancies of Bi, Ga and Te; interstitial Bi, Ga and Te; the antisites Bi on Ga, Bi on Te, Ga on Bi, Ga on Te, Te on Bi and Te on Ga. Net charges are in brackets, with any spin. The elements' usual charges are no guide here, so each is taken with its electrons paired at growing charges of both signs, up to one that is too great for it, and beyond 4 only as far as its ions' full charges lead. Unpaired electrons are tried where one of those states has a level for them. A listed state needn't be the defect's stable one anywhere in the gap, and at a high charge may include carriers that the host traps beside it. A defect that rebuilds its bonds in a way that wasn't calculated may cost less, which would make a limit too hopeful. The supercell has 48 atoms, and its images lie 10.8 Å apart. There, at one mean-value k-point, away from Γ, VASP relaxed 221 defect structures with PBEsol, and then, with r²SCAN+rVV10, each defect's best at each charge that it held. A relaxation stops, often at its first step in the second functional, once it is predicted to gain under 4 meV more in the first or 8 meV in the second, and that gain is counted. One that runs out of steps may have up to 50 meV left. The size correction (after Kumagai and Oba) uses a static permittivity of 9.5 to 13.8 by axis.", "Aligned by the mean electrostatic potential, HSE06's valence-band top lies 0.13 eV below r²SCAN+rVV10's, and its conduction-band bottom 0.20 eV above r²SCAN+rVV10's, whose gap is 1.16 eV with the supercell's settings. These values leave out spin–orbit coupling, which narrows the ground state's gap by 0.59 eV. The chemical potentials are bounded by the crystal's competing phases, calculated in our DFT code with r²SCAN+rVV10 at 0 K. Any lower form of its own formula is ignored. These energies put the crystal 52 meV per atom above its competing phases of other formulas, so it is taken as level with them, which narrows the chemical potentials' range or fixes them. No growth is in equilibrium with so unstable a crystal. Its own atoms' chemical potentials are on average 0.05 eV higher than those that are used, and one element's may be many times that, which could shift a limit either way.", "p-type limit: −0.05 eV, counted from the valence-band top into the gap, and so inside the band. Only with the Fermi level there would interstitial Ga (+) and Te on Bi (+) cost nothing. By HSE06's edges that is too near the edge to tell whether p-type doping is hindered. This is with chemical potentials, counted from the elements at 0 K, of 0.00 eV for Bi, −0.11 eV for Ga and −0.73 eV for Te, in equilibrium with elemental Bi and solid GaTe from the Materials Project.", "In that growth, with the Fermi level at the valence-band top, the formation energies, in the order in which the donors would pin it, are 0.05 eV for interstitial Ga (+), 0.05 eV for Te on Bi (+), 0.45 eV for interstitial Bi (3+), 0.47 eV for Bi on Ga (2+), 0.55 eV for interstitial Bi (2+, spin 1/2), 0.97 eV for interstitial Ga (3+), 1.59 eV for Bi on Te (3+), 0.58 eV for interstitial Bi (+), 1.18 eV for Bi on Te (2+, spin 1/2), 1.79 eV for Ga on Te (3+), 2.69 eV for interstitial Te (4+), 2.12 eV for the Ga vacancy (3+), 2.14 eV for Bi on Ga (3+, spin 1/2), 2.86 eV for Bi on Ga (4+), 1.44 eV for the Te vacancy (2+), 1.52 eV for Ga on Te (2+, spin 1/2), 1.70 eV for interstitial Te (2+), 1.74 eV for the Ga vacancy (2+, spin 1/2), 0.91 eV for Bi on Ga (+, spin 1/2), 2.74 eV for Te on Ga (3+), 1.01 eV for Bi on Te (+, spin 1), 1.11 eV for the Bi vacancy (+), 1.26 eV for Ga on Te (+), 1.39 eV for interstitial Te (+, spin 1/2), 1.86 eV for the Te vacancy (+, spin 1/2), 1.94 eV for Te on Ga (+) and 2.18 eV for the Ga vacancy (+). Where a defect costs more at a greater charge, by these energies it never takes that charge with the Fermi level in the gap. For a lower form of interstitial Te (2+) and interstitial Te (3+) there is only a rough estimate from PBEsol, by which each would pin the Fermi level later. Interstitial Ga (+) has 3 Te at 3.07 to 3.22 Å and 3 Bi at 3.15 to 3.18 Å.", "n-type limit: not settled, since the whole cell rearranged around one form of interstitial Bi (3−), which might pin first. The structures that did settle put it at 0.11 eV or more, counted from the conduction-band bottom into the gap. With the Fermi level at that value, Bi on Te (−) costs nothing. This is with chemical potentials, counted from the elements at 0 K, of 0.00 eV for Bi, −0.36 eV for Ga and −0.47 eV for Te, in equilibrium with elemental Bi, solid GaTe from the Materials Project and solid Bi₄Te₃ from the Materials Project.", "In that growth, with the Fermi level at the conduction-band bottom, the formation energies, in the order in which the acceptors would pin it, are −0.11 eV for Bi on Te (−), 0.21 eV for interstitial Te (2−), 0.22 eV for Bi on Te (2−, spin 1/2), 0.27 eV for the Ga vacancy (2−, spin 1/2), 0.41 eV for Ga on Te (3−), 0.65 eV for Te on Ga (3−), 0.69 eV for Bi on Te (3−), 0.26 eV for Te on Bi (−), 0.82 eV for the Ga vacancy (3−), 0.59 eV for Te on Ga (2−, spin 1/2), 0.30 eV for interstitial Bi (−), 0.64 eV for Bi on Ga (2−), 1.14 eV for interstitial Bi (3−), 1.19 eV for Bi on Ga (3−, spin 1/2), 1.22 eV for the Bi vacancy (3−), 0.82 eV for the Te vacancy (2−), 1.70 eV for Bi on Ga (4−), 0.91 eV for interstitial Bi (2−, spin 1/2), 0.91 eV for Ga on Bi (2−), 0.91 eV for Ga on Te (2−, spin 1/2), 0.94 eV for the Bi vacancy (2−, spin 1/2), 0.55 eV for the Ga vacancy (−), 0.56 eV for interstitial Te (−, spin 1/2), 0.65 eV for the Bi vacancy (−), 0.66 eV for Bi on Ga (−, spin 1/2), 2.13 eV for interstitial Ga (3−), 0.87 eV for Ga on Bi (−, spin 1/2), 0.88 eV for Te on Ga (−), 0.97 eV for Ga on Te (−), 1.34 eV for the Te vacancy (−, spin 1/2) and 1.71 eV for interstitial Ga (−). Where a defect costs more at a greater charge, by these energies it never takes that charge with the Fermi level in the gap. Bi on Te (−) has 3 Ga at 2.73 Å, where Te had 3 Ga at 2.66 to 2.69 Å, and lies 0.4 Å off the site.", "The Bi vacancy (3+), the Bi vacancy (2+), the Te vacancy (4+), the Te vacancy (3+), interstitial Ga (2+), Ga on Bi (2+), Ga on Bi (+), Ga on Te (5+), Ga on Te (4+), Te on Bi (3+), Te on Bi (2+) and Te on Ga (2+) are left out, since each doesn't hold that charge here, and takes electrons from the valence band or from distant atoms. The Te vacancy (4−), the Te vacancy (3−), interstitial Ga (2−), interstitial Te (4−), interstitial Te (3−), Bi on Ga (6−), Bi on Ga (5−), Ga on Bi (4−), Ga on Bi (3−), Te on Bi (3−), Te on Bi (2−), Te on Ga (5−) and Te on Ga (4−) are left out, since each doesn't hold that charge here, and gives electrons to the conduction band or to distant atoms. Whether a defect holds a charge was tested only in PBEsol or r²SCAN, so a state that is left out might be held with the Fermi level between r²SCAN's band edge and HSE06's. The p-type limit lies beyond r²SCAN's own band edge, so such a state could pin the Fermi level sooner. A hole or an electron in a wide orbital that is made of a band's own states is taken to move with that band's edge from r²SCAN to HSE06. The formation energies above include that change, which is 0.27 eV for the Ga vacancy (+), 0.27 eV for interstitial Ga (3+), 0.27 eV for interstitial Te (4+), 0.54 eV for Bi on Ga (4+), 0.40 eV for Bi on Ga (3+, spin 1/2), 0.13 eV for Bi on Te (+, spin 1), 0.27 eV for Bi on Te (3+), 0.13 eV for Bi on Te (2+, spin 1/2), 0.40 eV for the Ga vacancy (3−), 0.40 eV for interstitial Ga (−), 0.40 eV for interstitial Ga (3−), 0.40 eV for Bi on Ga (4−), 0.20 eV for Bi on Ga (3−, spin 1/2), 0.40 eV for Bi on Te (3−) and 0.20 eV for Bi on Te (2−, spin 1/2)."]}, "run_times": {"this_property": ["Our DFT code, r²SCAN single point, 2 runs (6 atoms): 8 s (48 k-points) and 18 s (200 k-points) on 4 vCPUs (AMD EPYC).", "Our DFT code, r²SCAN single point with band energies, 5 runs (6 atoms): from 10 s (48 k-points, bands at 11 k-points) to 24 s (135 k-points, bands at 4 k-points) on 4 vCPUs, summing to 90 s.", "Our DFT code, HSE06 single point with band energies (6 atoms, 80 k-points, bands at 5 k-points): 3.4 min on 16 vCPUs (Intel Xeon).", "Our DFT code, r²SCAN DFPT Γ-point phonons, permittivity and Born charges with their ground state (6 atoms, 135 k-points, 525-point k-mesh for the density and further k-points of its own for the field's response): 2.6 min on 16 vCPUs (Intel Xeon).", "pydefect, finite-size charge corrections, 280 runs: 2 to 4 s each on 4 vCPUs, summing to 9.7 min.", "Its runs, timed or not, include those on the perfect crystal, and any on an element, but not those behind its hull of competing phases."]}}